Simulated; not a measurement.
{"formula": "RhI3", "space_group": "C2/m", "property": "band gap under pressure", "method": {"name": "r²SCAN+rVV10, from cells of slightly less and more volume with the shape and atoms relaxed, at 0 K", "program": "dft", "known_error": "In our tests of r²SCAN on nine mostly stiff crystals without moments, the gap's dE/d ln V was on average 1.0 eV from the measured one and its dE/dP 7 meV per GPa, though a soft crystal's error per GPa can be many times that."}, "notes": ["Its molecules, chains or layers are only weakly bound to one another, so the modulus, and any slope per GPa, is rough.", "The slopes leave out spin–orbit coupling, which can change them.", "The remaining notes are on the crystal's structure and ground state.", "In our tests on compounds of Rh, Ir, Pd, Pt or Au with oxygen or a halogen, the gap in r²SCAN+rVV10 was typically 30 to 50% narrower than HSE06's, which may itself be too wide.", "With spin–orbit coupling a gap in r²SCAN+rVV10 is usually too narrow, so it needn't be nearer the real one than the gap without."], "caution": "Some of these results are doubtful; see the notes after them.", "structure": {"cell": {"a": 6.799, "b": 11.774, "c": 6.837, "beta": 107.87}, "sites": [["Rh", "4g", 0, 0.1666, 0], ["I", "4i", 0.2187, 0, 0.234], ["I", "8j", 0.2471, 0.3238, 0.2309]], "relaxed_in": "r²SCAN+rVV10", "starting_structure": "a calculated one from the Materials Project"}, "values": {"gap_slope_with_pressure_meV_per_GPa": -44.3, "gap_slope_with_log_volume_eV": 0.88, "least_direct_gap_slope_with_log_volume_eV": 2.55, "hydrostatic_bulk_modulus_GPa": 19.9}, "ground_state": {"method": "r²SCAN+rVV10", "program": "dft", "energy_above_hull_meV_per_atom": 0, "band_gap_eV": 1.15, "band_gap_with_spin_orbit_eV": 1.0, "magnetic_order": "none"}, "notes_on_the_results": {"notes": ["With 2% less and more volume (steps of 0.02 in ln V), and the shape and atoms relaxed, the pressure changes by +0.43 and −0.36 GPa, which is a bulk modulus of 19.9 GPa. Each 1% of volume changes a by 0.18%, b by 0.18% and c by 0.57%, and the angles too.", "The r²SCAN+rVV10 gap changes by −18 meV when squeezed and by +17 meV when stretched, so dE/d ln V is 0.88 eV and dE/dP is −44.3 meV per GPa.", "The least direct gap changes by −53 meV when squeezed and by +49 meV when stretched, so its dE/d ln V is 2.55 eV and its dE/dP is −128.2 meV per GPa.", "A slope of under 1 eV in the volume is within the method's error, so even its sign is unsure."]}, "run_times": {"this_property": ["r²SCAN+rVV10 relaxation in a fixed cell, 7 runs (8 atoms, 160 k-points): from 9 s (1 step) to 25 s (4 steps) on 16 vCPUs (Intel Xeon), summing to 2.0 min.", "r²SCAN+rVV10 single point with band energies, 3 runs (8 atoms): from 12 s (36 k-points, bands at 45 k-points) to 14 s (32 k-points, bands at 58 k-points) on 4 vCPUs (Intel Xeon), summing to 40 s.", "Together these used 35 vCPU-minutes."]}}